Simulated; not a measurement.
{"formula": "LaMnGaO5", "space_group": "Pbam", "property": "band gap and magnetic moments under pressure", "method": {"name": "r²SCAN+U (U = 1.7 eV on Mn), from cells of slightly less and more volume with the shape and atoms relaxed, at 0 K", "program": "dft", "known_error": "In our tests of r²SCAN on nine mostly stiff crystals without moments, the gap's dE/d ln V was on average 1.0 eV from the measured one and its dE/dP 7 meV per GPa, though a soft crystal's error per GPa can be many times that, and those tests say nothing of a magnet's slopes."}, "notes": ["The remaining notes are on the crystal's structure and ground state.", "In our tests on oxides, the gap in r²SCAN with a U missed measured ones by 0.5 eV on average, and was about as often too wide as too narrow.", "r²SCAN+U can choose the wrong magnetic order, or give one to a crystal that really has none."], "structure": {"cell": {"a": 7.64, "b": 8.685, "c": 5.731}, "sites": [["La", "4g", 0.1416, 0.3288, 0], ["Mn", "4e", 0, 0, 0.2572], ["Ga", "4h", 0.1092, 0.6426, 0.5], ["O", "4f", 0, 0.5, 0.2805], ["O", "4g", 0.1503, 0.0504, 0], ["O", "4h", 0.1551, 0.065, 0.5], ["O", "8i", 0.0955, 0.7957, 0.2545]], "relaxed_in": "r²SCAN+U (U = 1.7 eV on Mn)", "starting_structure": "a guess, made by putting other elements into another crystal's structure, and relaxing or resizing it with learned potentials"}, "values": {"gap_slope_with_pressure_meV_per_GPa": 23.0, "gap_slope_with_log_volume_eV": -4.07, "least_direct_gap_slope_with_log_volume_eV": -3.91, "log_moment_slope_with_log_volume": 0.49, "hydrostatic_bulk_modulus_GPa": 177}, "ground_state": {"method": "r²SCAN+U", "program": "dft", "energy_above_hull_meV_per_atom": 0, "band_gap_eV": 2.2, "magnetic_order": "antiferromagnetic"}, "notes_on_the_results": {"notes": ["With 2% less and more volume (steps of 0.02 in ln V), and the shape and atoms relaxed, in the same magnetic order, the pressure changes by +3.69 and −3.40 GPa, which is a bulk modulus of 177 GPa. Each 1% of volume changes a by 0.45%, b by 0.24% and c by 0.30%.", "The r²SCAN+U gap changes by +81 meV when squeezed and by −82 meV when stretched, so dE/d ln V is −4.07 eV and dE/dP is 23.0 meV per GPa.", "The least direct gap changes by +77 meV when squeezed and by −79 meV when stretched, so its dE/d ln V is −3.91 eV and its dE/dP is 22.0 meV per GPa.", "The integral of the spin density's size, which is 0.42 μB per atom, changes by −0.95% when squeezed and by +1.03% when stretched, so d ln m/d ln V is 0.49."]}, "run_times": {"this_property": ["r²SCAN+U relaxation in a fixed cell, 6 runs (64 atoms, 72 k-points, spin-polarised): from 60 s (2 steps) to 2.6 min (5 steps) on 16 vCPUs (AMD EPYC), summing to 9.5 min.", "r²SCAN+U single point with band energies, 3 runs (64 atoms, 72 k-points, bands at 23 k-points, spin-polarised): 54 to 81 s each on 16 vCPUs (AMD EPYC), summing to 3.2 min.", "Together these used 3.4 vCPU-hours."]}}